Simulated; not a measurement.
{"formula": "NaCo3(HPO4)2(PO4)", "space_group": "C2/c", "property": "relaxed structure and formation energy", "method": {"name": "r²SCAN+U (U = 2.3 eV on Co)", "program": "dft", "known_error": "On oxides and halides with a U in our tests, it missed measured formation enthalpies by 0.03 eV per atom and volumes by 1% on average. Its competing phases and elements may have used any of our builds. Put on one zero, their energies agreed within 0.13 meV per atom in nine of ten, but about one magnetic run in fifty ended in another state."}, "notes": ["A learned potential took the relaxation's first steps, and DFT finished it. No distortion of lower symmetry was looked for, except any that an order of spins or orbitals brings, so the crystal may be unstable against one.", "The hull is built from a list of measured and predicted phases of these elements, in the same method. Most of those were relaxed by a learned potential and then loosely by DFT, which in a few left the potential's cell as it was.", "The energies of the metals with a U, and of O₂, F₂ and Cl₂, each have a shift that is fitted to measured formation enthalpies.", "A label such as Co1 counts that element's sites, in the structure's order.", "The formation energy is relative to bcc Na, Co's fitted energy, H₂ molecules, black P (measured enthalpies usually start from red P or else from white P, which lies higher) and O₂'s fitted energy.", "Our list of phases has no other structure of this formula, so none was compared.", "In our tests on oxides, the gap in r²SCAN with a U missed measured ones by 0.5 eV on average, and was about as often too wide as too narrow.", "r²SCAN+U can choose the wrong magnetic order, or give one to a crystal that really has none."], "caution": "Some of these results are doubtful; see the notes after them.", "structure": {"cell": {"a": 11.87, "b": 12.093, "c": 6.539, "beta": 114.03}, "sites": [["Na", "4e", 0, 0.0445, 0.25], ["Co", "4e", 0, 0.7199, 0.25], ["Co", "8f", 0.2113, 0.1614, 0.6255], ["H", "8f", 0.1186, 0.4927, 0.8132], ["P", "4e", 0, 0.3156, 0.25], ["P", "8f", 0.2163, 0.1118, 0.1093], ["O", "8f", 0.0349, 0.2412, 0.4609], ["O", "8f", 0.108, 0.3911, 0.2683], ["O", "8f", 0.1426, 0.409, 0.8469], ["O", "8f", 0.1532, -0.0005, 0.5957], ["O", "8f", 0.1553, 0.1743, 0.8876], ["O", "8f", 0.215, 0.1792, 0.3048]], "relaxed_in": "r²SCAN+U (U = 2.3 eV on Co)", "before_relaxation": {"source": "a calculated one from the Materials Project", "space_group": "C2/c", "cell": {"a": 11.981, "b": 12.203, "c": 6.62, "beta": 114.28}, "sites": [["Na", "4e", 0, 0.0434, 0.25], ["Co", "4e", 0, 0.7238, 0.25], ["Co", "8f", 0.2118, 0.1622, 0.6257], ["H", "8f", 0.1181, 0.494, 0.8109], ["P", "4e", 0, 0.3174, 0.25], ["P", "8f", 0.2171, 0.111, 0.1105], ["O", "8f", 0.0358, 0.2433, 0.4607], ["O", "8f", 0.1082, 0.3928, 0.2681], ["O", "8f", 0.1421, 0.409, 0.8444], ["O", "8f", 0.154, 0.0004, 0.5957], ["O", "8f", 0.1551, 0.1732, 0.8875], ["O", "8f", 0.214, 0.179, 0.3035]]}}, "values": {"formation_energy_eV_per_atom": -2.037, "energy_above_hull_meV_per_atom": 0, "band_gap_eV": 3.37, "gap_is_direct": true, "least_direct_gap_eV": 3.37, "density_g_per_cm3": 3.77, "volume_Å3_per_atom": 10.21, "magnetic_order": "antiferromagnetic", "kind_of_order_is_decided_in_this_method": false, "net_moment_μB_per_formula_unit": 0.0, "dimensions_of_bonding": 3, "is_polar": false, "nearest_neighbours_Å": {"H–O": 1.05, "P–O": 1.52, "Co–O": 2.06, "Na–O": 2.32}, "neighbours": {"Na": "8 O at 2.32 to 2.92 Å [2 more O at 3.14 Å]", "Co1": "6 O (2 at 2.12, 2 at 2.15 and 2 at 2.20 Å) [CoO₆ octahedron, angles 78 to 108°]", "Co2": "6 O at 2.06 to 2.15 Å [CoO₆ octahedron, angles 79 to 112°]", "H": "1 O at 1.05 Å, facing 1 O at 1.43 Å (O–H···O 170°)", "P1 and P2": "4 O at 1.52 to 1.60 Å", "O1 and O6": "1 P at 1.52 to 1.56 Å, 2 Co at 2.09 to 2.15 Å and 1 Na at 2.70 to 2.92 Å", "O2": "1 H at 1.43 Å (bonded to another atom), 1 P at 1.54 Å and 1 Co at 2.07 Å (P–O–Co 124°)", "O3": "1 H at 1.05 Å, 1 P at 1.60 Å and 1 Co at 2.20 Å (P–O–Co 125°)", "O4": "1 P at 1.53 Å, 1 Co at 2.06 Å (P–O–Co 134°) and 2 Na at 2.32 and 2.47 Å", "O5": "1 P at 1.53 Å and 2 Co at 2.08 and 2.12 Å"}, "shortest_distances_of_other_pairs_Å": {"Na–Co": 3.05, "Co–Co": 3.06, "Na–P": 3.17, "Na–Na": 3.44}, "lowest_mixture_of_other_formulas": [{"formula": "Co7(HPO4)4(PO4)2", "space_group": "P-1", "share_of_atoms": 0.451, "formation_energy_eV_per_atom": -1.964, "structure_is_from": "the Materials Project"}, {"formula": "NaCoPO4", "space_group": "Pnma", "share_of_atoms": 0.231, "formation_energy_eV_per_atom": -2.234, "structure_is_from": "the Materials Project"}, {"formula": "NaCoHP2O7", "space_group": "P1", "share_of_atoms": 0.176, "formation_energy_eV_per_atom": -2.175, "structure_is_from": "the Materials Project"}, {"formula": "Co5(HPO4)2(PO4)2·4H2O", "space_group": "C2/c", "share_of_atoms": 0.143, "formation_energy_eV_per_atom": -1.719, "structure_is_from": "the Materials Project"}], "energy_above_that_mixture_meV_per_atom": -9}, "notes_on_the_results": {"notes": ["Through its 8 O, Na shares faces with 2 Co, edges with 2 Na and 3 P, and corners with 6 Co and 2 P. Through its 6 O, Co1 shares edges with 2 Co, and corners with 2 Na and 6 P. Through its 6 O, Co2 shares a face with 1 Na, edges with 2 Co, and corners with 2 Na and 6 P. Through its 4 O, P1 shares an edge with 1 Na, and corners with 6 Co. Through its 4 O, P2 shares an edge with 1 Na, and corners with 1 Na and 6 Co.", "The relaxed crystal is itself among the listed phases, one from the Materials Project, and the Materials Project or the COD lists a sample in its space group.", "The magnetic order is undecided, since the lowest states are too close to rank with confidence.", "Occupations of the d shells' natural orbitals, out of 1 for each spin, with U = 2.3 eV on Co: Co1, majority 1.00 × 5 and minority 1.00 × 2, 0.10, 0.08, 0.03; Co2, majority 1.00 × 4, 0.99 and minority 1.00, 0.99, 0.11, 0.10, 0.03.", "The electrons with a U may settle in several states, and this is the lowest that a search found in this cell.", "The band gap is direct, at the zone-boundary point k = (1, 0, −0.5). The valence bands are as high at the zone-boundary point k = (0.5, 0.5, 0), to within 0.01 eV. Here k is in the reciprocal axes of the conventional cell."]}, "run_times": {"relaxation_and_ground_state": ["The learned potential PET-OMat, first guess at the structure, which DFT may not use (42 atoms): 17 s on 4 vCPUs (AMD EPYC).", "r²SCAN+U single point, 26 runs (spin-polarised): from 14 s (42 atoms, 24 k-points, light settings) to 3.1 min (42 atoms, 90 k-points) on 16 vCPUs (AMD EPYC), summing to 15 min.", "r²SCAN+U single point (42 atoms, 24 k-points, light settings): 29 s on 4 vCPUs (AMD EPYC).", "r²SCAN+U search for the lowest filling of the orbitals (42 atoms, 12 k-points, spin-polarised, light settings): 13 min on 4 vCPUs (AMD EPYC).", "r²SCAN+U search for the lowest filling of the orbitals (42 atoms, 12 k-points, spin-polarised, light settings): 52 s on 16 vCPUs (AMD EPYC).", "r²SCAN+U relaxation (42 atoms, 24 k-points, spin-polarised, 8 steps): 40 s on 16 vCPUs (AMD EPYC).", "r²SCAN+U single point with band energies, 2 runs (42 atoms, 90 k-points, spin-polarised): 3.1 min (bands at 62 k-points) and 4.2 min (bands at 111 k-points) on 16 vCPUs (AMD EPYC).", "Together these used 7.2 vCPU-hours."]}}